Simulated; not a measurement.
{"material": "amorphous Ge₂₁Sn₁₂Se₆₇", "family": "selector and phase-change alloys", "design": {"base": "Se", "second": "Ge", "second_percent": 21, "third": "Sn", "third_percent": 12, "fourth": null, "fourth_percent": 0}, "nominal_atomic_percent": {"Ge": 21.0, "Se": 67.0, "Sn": 12.0}, "method": "One cell of this glass, which learned potentials quenched from the melt and DFT then relaxed. One cell's values scatter about the glass's. The melts were cooled under a load, which was chosen to bring six trial glasses near their measured densities. So fast a quench leaves more disorder than a real glass has, and the composition may really crystallise or unmix. VASP then calculated the cells in r²SCAN+rVV10 at one k-point, without spin. A cell counts as relaxed if no force is over 0.15 eV/Å. A learned potential proposes how the ions follow a strain or a field, and directions in which it slides are pinned. That can leave one cell's modulus a fifth too high. The moduli are Voigt's averages, an upper bound. Neighbours are counted within 0.4 Å of the sum of their covalent radii but not across four-membered rings, and their means are over the atoms. The mean bond length averages each kind of bond's median. The formation energy is from the elements' crystals and molecules, whose runs had their own cutoff and k-meshes, with no correction. The electrons' responses are plain r²SCAN's. The spectrum is of independent electrons on a finer mesh, with the empty bands raised by HSE06's shift. Tauc's line is fitted where α is 100,000 to 400,000 per cm. The index is at 1550 nm, from that spectrum alone. The index leaves out the defects' absorption, below the Tauc gap or under 0.25 eV in r²SCAN. A nearly gapless cell's index can be a fifth from the others'.", "check_against_measurements": {"summary": "Against measurements on chalcogenide films and glasses, this method's mean error, and its root-mean-square error in a change, were: density 3% low and 4% (32 cases, and 1 with no value); Young's modulus 14% low and 20% (32 cases); index 7% high and 11% (18 cases); dielectric constant κ 4% high and 24% (8 cases, and 2 with no value); Tauc gap 22% low and 29% (27 cases). Over amorphous materials of all sorts, they were 1% high and 2% for 50 bond lengths, and 1% high and 13% for 53 coordination numbers. Between like materials the Tauc gap did no better than predicting no change. There were too few cases to judge dielectric constant κ. No formation energy or thermal conductivity was compared.", "properties": {"density": {"bar": "met", "least_change_taken_as_resolved": "10%"}, "Young's modulus": {"bar": "missed, with an error in a change of 20%, against a bar of 13% and 44% for predicting no change", "least_change_taken_as_resolved": "22%"}, "refractive index": {"bar": "missed, with an error in a change of 11%, against a bar of 3.5% and 22% for predicting no change", "least_change_taken_as_resolved": "13%"}, "mean bond length": {"bar": "missed, with an error in a change of 2.7% among films, against a bar of 2% and 22% for predicting no change", "least_change_taken_as_resolved": "4%"}, "mean coordination number": {"bar": "missed, with an error in a change of 13% (15% among films), against a bar of 10% and 69% for predicting no change", "least_change_taken_as_resolved": "17%"}}, "failed": {"Tauc gap, between like materials": "an error in a change of 29%, against a bar of 9% and 24% for predicting no change"}}, "atoms_in_the_cell": {"Ge": 21, "Se": 67, "Sn": 12}, "density_g_per_cm3": 4.392, "youngs_modulus_gpa": 16.171, "mean_coordination": 2.62, "mean_bond_length_angstrom": 2.442, "formation_energy_ev_per_atom": -0.231, "static_dielectric_constant": 9.97, "refractive_index": 2.572, "tauc_gap_ev": 1.298, "bulk_modulus_gpa": 13.709, "shear_modulus_gpa": 6.204, "electronic_dielectric_constant": 6.416, "hse06_gap_between_levels_at_gamma_ev": 1.219, "failures": [], "structure_from_the_learned_potential": {"cubic_cell_side_angstrom": 14.544, "positions_angstrom": {"Ge": [[12.853, 11.055, 5.299], [10.068, 3.415, 2.551], [4.053, 12.404, 8.316], [13.766, 5.965, 11.896], [3.86, 9.344, 8.381], [12.343, 5.031, 7.43], [8.416, 8.006, 11.68], [1.789, 7.122, 10.498], [10.263, 2.302, 13.658], [6.363, 0.244, 6.717], [9.567, 12.826, 5.723], [3.908, 7.426, 1.048], [7.564, 10.946, 13.334], [0.692, 4.149, 5.084], [11.617, 14.511, 10.811], [13.635, 10.904, 1.72], [4.929, 12.671, 0.658], [9.161, 9.815, 4.383], [0.841, 13.572, 10.036], [3.511, 5.551, 3.463], [0.368, 7.994, 14.163]], "Se": [[7.816, 2.869, 2.831], [4.197, 3.662, 12.049], [0.806, 4.958, 10.463], [9.785, 10.228, 13.792], [13.282, 14.213, 9.025], [0.341, 12.195, 0.068], [11.637, 12.148, 1.912], [6.06, 0.144, 1.177], [6.251, 13.291, 8.52], [11.648, 12.65, 12.271], [6.717, 5.296, 1.05], [5.942, 2.543, 7.273], [7.58, 12.938, 12.057], [13.523, 1.316, 0.268], [2.705, 5.406, 1.23], [9.97, 0.397, 0.512], [3.801, 10.829, 6.541], [2.614, 1.309, 0.749], [14.215, 10.684, 7.149], [6.311, 10.789, 0.798], [8.521, 12.026, 3.792], [3.674, 7.549, 11.84], [14.473, 5.657, 14.147], [9.467, 11.202, 7.491], [5.011, 1.471, 11.822], [0.336, 14.259, 3.846], [5.965, 7.221, 14.412], [3.53, 12.165, 2.503], [10.219, 5.483, 3.72], [1.509, 2.423, 6.518], [2.342, 9.124, 0.307], [11.906, 13.269, 5.483], [3.749, 12.466, 13.161], [7.666, 5.833, 11.098], [11.194, 1.679, 3.756], [11.975, 2.114, 11.919], [0.538, 11.355, 10.632], [8.66, 0.459, 6.1], [0.503, 3.674, 2.759], [6.782, 5.928, 5.444], [4.653, 14.367, 5.123], [9.788, 0.201, 9.461], [4.055, 4.252, 9.765], [2.453, 14.163, 8.372], [11.498, 9.339, 4.34], [4.601, 7.661, 3.321], [10.909, 4.141, 0.434], [0.827, 0.678, 11.748], [8.248, 8.739, 2.519], [13.221, 7.153, 8.198], [12.989, 4.866, 5.185], [5.721, 7.893, 8.156], [14.489, 8.338, 11.7], [11.447, 5.644, 11.642], [9.386, 7.917, 13.84], [10.0, 5.574, 7.633], [4.02, 10.908, 10.146], [1.847, 8.057, 8.347], [8.198, 9.462, 6.522], [12.734, 3.022, 8.535], [9.865, 9.102, 10.133], [8.093, 2.519, 12.726], [0.192, 10.676, 3.765], [2.066, 6.057, 5.234], [6.647, 9.552, 11.648], [12.965, 8.914, 0.588], [4.495, 3.394, 3.463]], "Sn": [[7.686, 0.232, 13.788], [12.744, 11.4, 9.23], [11.061, 7.018, 9.467], [12.424, 13.59, 14.525], [3.022, 0.342, 12.964], [13.549, 1.626, 2.81], [8.345, 3.755, 5.478], [3.932, 2.243, 5.642], [7.778, 6.32, 3.176], [1.658, 13.722, 1.76], [10.285, 2.966, 9.718], [5.33, 6.435, 10.19]]}}, "structure_relaxed_by_dft": {"cubic_cell_side_angstrom": 14.606, "positions_angstrom": {"Ge": [[12.895, 11.141, 5.325], [10.0, 3.367, 2.583], [4.046, 12.463, 8.361], [13.752, 5.966, 12.103], [3.781, 9.388, 8.448], [12.386, 5.019, 7.414], [8.467, 8.053, 11.641], [1.642, 7.248, 10.612], [10.338, 2.248, 13.78], [6.356, 0.258, 6.682], [9.566, 12.84, 5.7], [4.033, 7.769, 1.093], [7.635, 10.994, 13.409], [0.662, 4.207, 4.983], [11.702, 14.604, 10.908], [13.805, 10.738, 1.767], [4.972, 12.724, 0.685], [9.234, 9.819, 4.307], [0.848, 13.589, 10.095], [3.47, 5.717, 3.416], [0.892, 7.648, 14.464]], "Se": [[7.741, 2.847, 2.911], [4.082, 3.695, 12.024], [0.78, 5.039, 10.623], [9.87, 10.222, 13.834], [13.357, 14.298, 9.099], [0.442, 12.16, 0.12], [11.781, 12.022, 1.846], [6.122, 0.126, 1.212], [6.276, 13.297, 8.438], [11.751, 12.716, 12.334], [6.711, 5.317, 1.072], [5.941, 2.567, 7.241], [7.636, 13.0, 12.139], [13.539, 1.278, 0.23], [2.594, 5.81, 1.186], [10.053, 0.306, 0.523], [3.714, 10.885, 6.601], [2.611, 1.353, 0.689], [14.195, 10.763, 7.217], [6.453, 10.899, 0.858], [8.593, 12.042, 3.723], [3.619, 7.692, 11.875], [13.914, 5.326, 14.272], [9.532, 11.138, 7.398], [5.025, 1.535, 11.85], [0.28, 14.368, 3.81], [6.048, 7.261, 14.516], [3.574, 12.369, 2.571], [10.149, 5.433, 3.791], [1.517, 2.543, 6.483], [2.782, 9.533, 0.304], [11.899, 13.332, 5.576], [3.802, 12.516, 13.233], [7.624, 5.904, 11.057], [11.208, 1.644, 3.761], [12.032, 2.168, 11.986], [0.513, 11.373, 10.65], [8.666, 0.425, 6.098], [0.453, 3.728, 2.655], [6.777, 5.907, 5.517], [4.626, 14.489, 5.101], [9.859, 0.213, 9.58], [4.053, 4.324, 9.746], [2.52, 14.274, 8.511], [11.585, 9.41, 4.315], [4.726, 7.75, 3.41], [10.966, 4.079, 0.527], [0.843, 0.59, 11.848], [8.426, 8.667, 2.438], [13.285, 7.141, 8.142], [12.998, 4.824, 5.146], [5.69, 7.995, 8.221], [14.462, 8.308, 11.846], [11.44, 5.583, 11.545], [9.502, 7.923, 13.772], [10.051, 5.59, 7.62], [4.009, 10.976, 10.2], [1.794, 8.098, 8.408], [8.213, 9.457, 6.419], [12.771, 3.01, 8.529], [9.926, 9.14, 10.087], [8.152, 2.51, 12.888], [0.236, 10.845, 3.896], [1.975, 6.166, 5.168], [6.701, 9.623, 11.703], [13.426, 8.611, 0.882], [4.419, 3.516, 3.404]], "Sn": [[7.769, 0.199, 13.905], [12.747, 11.499, 9.304], [11.141, 7.036, 9.459], [12.679, 13.502, 14.605], [3.081, 0.331, 13.007], [13.544, 1.669, 2.761], [8.375, 3.759, 5.528], [3.926, 2.326, 5.586], [7.712, 6.329, 3.216], [1.673, 13.841, 1.761], [10.37, 3.006, 9.79], [5.258, 6.537, 10.257]]}}, "run_times": ["melt and quench on a learned NEP in LAMMPS, and an anneal on PET-MAD-S 1.6, 6 runs (100 atoms): 901 to 938 s each on 4 vCPUs (AMD EPYC).", "r²SCAN+rVV10 relaxation in VASP, 6 runs (100 atoms): 411 to 2,035 s each on 16 vCPUs (AMD EPYC).", "r²SCAN response to a field in VASP, 4 runs (100 atoms): 1,287 to 2,552 s each on 16 vCPUs (AMD EPYC).", "r²SCAN+rVV10 force constants in VASP, 4 runs (100 atoms): 500 to 876 s each on 16 vCPUs (AMD EPYC).", "r²SCAN+rVV10 elastic constants in VASP, 6 runs (100 atoms): 690 to 1,706 s each on 16 vCPUs (AMD EPYC, Intel Xeon).", "HSE06 levels in VASP, 4 runs (100 atoms): 242 to 1,123 s each on 16 vCPUs (AMD EPYC).", "r²SCAN optical spectrum in VASP, 4 runs (100 atoms): 397 to 886 s each on 16 vCPUs (AMD EPYC, Intel Xeon)."]}